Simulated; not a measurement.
{"formula": "AgNbS4", "space_group": "P1", "property": "spin–orbit splittings at the band edges", "method": {"name": "r²SCAN with spin–orbit coupling", "program": "dft", "known_error": "In our tests on 11 semiconductors with no atom heavier than tellurium, r²SCAN's split-off energies were typically 5% under the measured ones (in Carrier and Wei, arXiv:cond-mat/0403409), while its gaps are usually too narrow, and its spin splittings have had only one test against measurement (Sakano et al., arXiv:1205.3005)."}, "notes": ["The bands, and so the gap, were made self-consistent with spin–orbit coupling, with no atom moved.", "Coordinates of k are in the reciprocal axes of the conventional cell.", "The remaining notes are on the crystal's structure and ground state.", "r²SCAN puts Cu's and Ag's filled d levels too high, so such a compound's gap is typically 0.6 to 1.1 eV too narrow, and can close."], "caution": "The crystal's structure or ground state is in some doubt; see the notes after the results.", "values": {"r²SCAN_gap_without_the_coupling_eV": 1.41, "r²SCAN_gap_with_the_coupling_eV": 1.39, "valence_top_at": "near k = (0.48, −0.11, 0.14)", "conduction_bottom_at": "near k = (0.47, 0.32, −0.31)", "valence_spin_splitting_meV": 10, "conduction_spin_splitting_meV": 23}, "structure": {"cell": {"a": 6.324, "b": 7.173, "c": 7.199, "alpha": 118.23, "beta": 96.92, "gamma": 97.14}, "sites": [["Ag", "1a", 0, 0, 0], ["Ag", "1a", 0.0369, 0.4321, 0.5936], ["Nb", "1a", 0.1982, 0.7359, 0.3118], ["Nb", "1a", 0.7445, 0.7332, 0.3103], ["S", "1a", 0.0212, 0.0507, 0.3675], ["S", "1a", 0.0181, 0.787, 0.625], ["S", "1a", 0.3988, 0.5151, 0.0171], ["S", "1a", 0.4566, 0.8335, 0.1013], ["S", "1a", 0.4838, 0.63, 0.5108], ["S", "1a", 0.5439, 0.9539, 0.6115], ["S", "1a", 0.9048, 0.3979, 0.1443], ["S", "1a", 0.9015, 0.5619, 0.9726]], "relaxed_in": "r²SCAN", "starting_structure": "a calculated one from the Alexandria database"}, "ground_state": {"method": "r²SCAN", "program": "dft", "energy_above_hull_meV_per_atom": 71, "magnetic_order": "none"}, "notes_on_the_results": {"notes": ["Without the coupling, neither edge is a threefold level that lies clear of the other bands, so no split-off energy is given.", "Spins at the valence edge: the band's two branches lie 10 meV apart. The edge lies 0.130 Å⁻¹ from the zone-boundary point k = (0.5, 0, 0), where time reversal makes them meet, and 17 meV higher than the band there. That is more than the splitting, so the edge has been moved by something else, and no linear coefficient describes it. Close to that point the band's branches part by 2αk, with α of 0.07 eV Å roughly along [0 1 −1], under 0.05 roughly along [1 0 0], and next to nothing at right angles to both, which doesn't count as the edge's.", "Spins at the conduction edge: the band's two branches lie 23 meV apart. The edge lies 0.194 Å⁻¹ from the zone-boundary point k = (0.5, −0.5, 0.5), where time reversal makes them meet, and 86 meV lower than the band there. That is more than the splitting, so the edge has been moved by something else, and no linear coefficient describes it. Close to that point the band's branches part by 2αk, with α of 0.16 eV Å roughly along [1 −1 −2], 0.08 along [3 2 2], and next to nothing at right angles to both, which doesn't count as the edge's.", "The remaining notes are on the crystal's structure and ground state.", "The crystal's relaxation moved far from the starting structure."]}, "run_times": {"this_property": ["r²SCAN+SOC single point with band energies (12 atoms, 36 k-points, with a search for the band edges over many further k-points): 53 s on 16 vCPUs (AMD EPYC)."]}}